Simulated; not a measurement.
{"material": "amorphous SiO₂/largely crystalline HfO₂ with an oxide layer of 75% Ge and 25% Pa", "family": "dipole layers between amorphous silica and largely crystalline hafnia", "design": {"dopant": "Pa", "codopant": "Ge", "share": 75}, "added_cations_1e14_per_cm2": {"Ge": 5.44, "Pa": 1.81}, "method": "Learned potentials made this structure. NEP89 quenched the two films, and PET-MAD relaxed them, and then, with every mass set to 25 u, melted the middle of the stack at 5000 K, held it at 3200 K for 4.5 ps, cooled it to 1400 K in 9 ps and then to 100 K, and relaxed it. r²SCAN at 500 eV (PAW, Γ point, dipole correction) then relaxed it for up to 12 steps, towards 0.12 eV/Å. Atoms tagged 0 stayed where the potentials put them, and those tagged 2 moved as one body. The undoped stacks' and crystalline oxides' values were calculated beforehand in the DFT code, with the same PAW files. A threshold shift is the vacuum step of a blank, which is the same stack with a layer of HfO₂, less this stack's.", "check_against_measurements": "This method missed its check: for six elements, differences between mean shifts were 0.32 V off, where 0.25 was allowed and predicting no change gives 0.44. That supports a large change's direction, and not its size. The other quantities are unchecked. No measured shift was compared for Ge. No measured shift was compared for Pa.", "limits": "There is no silicon channel, gate metal or fixed charge, and the layer was put at the interface by hand. The potentials have no explicit long-range electrostatics. PET-MAD's energies favour large dipoles more than r²SCAN's do, so it probably exaggerates differences between layers. The slab's free faces can set its gap. The melt's height is fixed by an assumed volume for each oxide, which the added thickness mostly repeats.", "note": "This is one small glass. Its step scatters from glass to glass by 0.6 to 1.2 V, depending on the layer, so only the mean of many is a prediction. A state's shares are as the DFT code divides it among the atoms, and another division would give other shares.", "zero_of_the_shifts": "The blank only adds HfO₂ to HfO₂, which should shift nothing, yet its vacuum step lies 0.26 ± 0.05 V from that of the stack with no layer, for an unknown cause. So the zero of these shifts is unsure by about that much, and those from the blank were mostly more negative than the measured ones. This layer's mean shift is negative from the blank and positive from the stack with no layer, so the calculation doesn't show which way it moves a threshold.", "threshold_shift_of_all_cells_V": {"mean": -0.126, "standard_error": 0.066, "cells": 125, "mean_from_the_stack_with_no_layer": 0.135}, "r2SCAN": {"vacuum_step_hafnia_less_silica_eV": -1.956, "slab_gap_eV": 2.832, "highest_filled_state_shares": {"O": 0.95, "Si": 0.01, "Hf": 0.01, "Ge": 0.02, "Pa": 0.0}, "lowest_empty_state_shares": {"O": 0.12, "Si": 0.0, "Hf": 0.02, "Ge": 0.0, "Pa": 0.86}, "threshold_shift_V": 0.363, "largest_force_left_eV_per_angstrom": 0.081, "dopants": {"Ge": {"effective_coordination_number": 4.07, "oxygen_bond_angstrom": 1.766, "share_of_its_oxygens_on_Si": 0.21, "share_of_its_oxygens_on_Hf": 0.83}, "Pa": {"effective_coordination_number": 4.86, "oxygen_bond_angstrom": 2.164, "share_of_its_oxygens_on_Si": 0.09, "share_of_its_oxygens_on_Hf": 1.0}}, "Si_O_Si_bridges": 42, "oxygens_on_one_Si": 12, "O_O_bonds": 0}, "structure_from_the_learned_potentials": {"cell_angstrom": [10.5, 10.5, 29.0], "elements": "O O O Si O Si O Si O O O Si Si O Si O Si O O Si O O O Si Si O O O Si Si O Si O Si O Si O Si O Si O O Si O Si O O O O Si O O O O O O O O O O Si O Si O Si O O O O O Si O O O O O Hf O Hf Hf Hf Hf O O O O Hf O O Hf O O Hf O O Hf O O Hf O O O Hf O O O O Hf O Hf Hf O O O Hf O Hf O Hf O Hf O O Hf O O O O O O O O O O Hf Hf O Hf O Hf O O Hf O O O O Ge O Ge Ge O O Pa O O Ge Ge Ge O O O O O Pa O O O O", "tags": "0001011001011100000101101101110001101010100110110100101011000011010100011111211122112121222222122211211121212212221112121112222121121121221221121111111111111111111111111", "positions_angstrom": [[5.747, 2.725, 7.498], [1.735, 3.892, 5.529], [0.318, 4.396, 7.676], [6.18, 3.154, 9.003], [6.294, 5.914, 7.358], [6.536, 4.035, 13.247], [2.468, 4.466, 9.536], [0.259, 4.372, 6.048], [9.318, 0.576, 5.267], [8.687, 2.561, 16.193], [5.131, 6.697, 5.262], [9.734, 9.822, 10.614], [0.963, 4.953, 9.103], [3.957, 2.418, 17.732], [8.843, 1.992, 5.928], [10.344, 5.91, 5.645], [7.461, 5.685, 8.46], [9.013, 8.357, 5.907], [1.593, 8.544, 7.631], [6.807, 9.118, 10.859], [6.5, 4.325, 5.307], [5.633, 8.969, 9.742], [9.861, 10.098, 12.194], [5.953, 2.95, 5.909], [1.511, 8.096, 9.178], [6.798, 7.763, 11.868], [3.918, 0.04, 8.494], [10.459, 4.524, 10.296], [10.348, 5.006, 11.861], [4.245, 8.952, 8.879], [9.634, 3.344, 5.438], [9.035, 6.769, 6.109], [1.346, 0.962, 8.3], [3.675, 4.453, 10.638], [5.147, 10.351, 16.822], [6.416, 5.857, 5.728], [0.442, 8.898, 10.069], [2.049, 9.017, 6.149], [6.561, 1.883, 9.93], [10.226, 0.905, 8.331], [7.347, 6.44, 9.853], [4.352, 7.884, 7.601], [3.193, 3.701, 6.257], [1.078, 6.56, 9.101], [7.717, 6.417, 11.418], [0.735, 9.336, 5.291], [3.004, 8.385, 9.767], [6.829, 5.262, 12.14], [9.304, 1.963, 7.497], [6.112, 1.466, 11.44], [8.743, 6.346, 7.682], [9.842, 10.011, 7.604], [1.284, 5.356, 12.514], [4.4, 3.028, 5.344], [8.318, 9.084, 10.273], [3.531, 5.275, 6.738], [4.981, 3.92, 9.801], [4.512, 1.299, 11.52], [7.236, 1.981, 5.592], [2.794, 10.474, 6.256], [9.833, 9.723, 6.004], [7.792, 6.409, 5.154], [3.194, 9.238, 13.908], [7.611, 4.153, 14.448], [3.943, 6.858, 6.364], [9.763, 0.772, 9.862], [7.516, 4.09, 8.777], [10.409, 1.445, 14.262], [2.828, 7.73, 5.551], [3.059, 2.506, 7.379], [2.815, 0.906, 7.609], [6.701, 10.48, 11.721], [2.292, 3.016, 20.218], [1.026, 3.094, 17.574], [10.101, 0.677, 18.222], [1.588, 9.419, 13.66], [0.418, 5.611, 23.416], [2.027, 0.637, 19.269], [9.708, 3.306, 14.627], [3.857, 1.684, 19.707], [2.169, 8.276, 22.311], [7.417, 5.612, 23.416], [9.272, 6.308, 11.783], [0.234, 5.329, 18.842], [7.419, 6.864, 21.832], [9.272, 8.019, 20.061], [9.168, 8.275, 22.314], [4.796, 10.491, 19.639], [7.416, 4.14, 22.028], [5.665, 3.024, 22.318], [0.417, 9.39, 22.028], [9.166, 4.464, 23.843], [7.419, 0.36, 23.422], [7.416, 1.614, 21.84], [8.052, 10.329, 16.157], [0.418, 0.359, 23.422], [5.672, 9.712, 23.843], [2.168, 4.462, 23.845], [7.155, 3.284, 19.12], [9.533, 5.16, 16.1], [7.42, 9.393, 22.025], [5.67, 7.658, 20.217], [7.519, 7.168, 19.532], [5.51, 2.922, 20.137], [5.662, 1.656, 23.794], [7.234, 1.541, 18.156], [2.166, 6.904, 23.783], [4.033, 1.179, 15.843], [5.667, 6.907, 23.786], [3.916, 5.612, 23.414], [0.938, 4.961, 16.891], [3.914, 4.139, 22.026], [9.166, 9.711, 23.846], [9.169, 1.654, 23.794], [2.711, 4.567, 13.755], [1.072, 4.176, 14.943], [5.067, 6.652, 12.998], [2.165, 1.652, 23.796], [3.912, 6.894, 19.729], [5.665, 4.466, 23.84], [8.753, 9.514, 17.723], [7.536, 5.306, 19.015], [3.404, 8.703, 15.42], [2.165, 3.022, 22.321], [0.417, 6.863, 21.83], [3.918, 6.864, 21.83], [2.17, 9.71, 23.841], [5.911, 1.881, 15.479], [9.17, 6.905, 23.788], [2.155, 7.796, 20.139], [3.246, 4.771, 16.362], [0.417, 1.612, 21.839], [5.51, 6.495, 16.815], [4.086, 5.82, 11.423], [9.166, 3.024, 22.32], [3.605, 7.003, 16.334], [3.914, 1.613, 21.838], [5.67, 8.276, 22.312], [3.471, 6.347, 14.354], [3.92, 0.359, 23.421], [3.922, 9.392, 22.027], [8.985, 3.024, 20.093], [0.501, 7.23, 19.201], [0.418, 4.139, 22.028], [3.273, 2.598, 14.3], [2.21, 0.448, 16.524], [6.99, 9.127, 18.661], [0.629, 0.325, 13.155], [0.374, 8.875, 17.87], [5.294, 9.526, 18.308], [7.35, 1.476, 16.376], [4.119, 8.408, 12.882], [6.678, 6.751, 14.483], [7.396, 5.817, 16.141], [8.468, 7.463, 17.541], [4.03, 5.13, 18.937], [4.411, 4.138, 17.524], [3.322, 1.739, 12.712], [1.24, 10.446, 17.833], [1.858, 6.73, 17.412], [3.204, 3.502, 11.927], [1.765, 1.207, 12.135], [6.612, 2.591, 12.505], [9.616, 3.863, 12.721], [0.406, 2.489, 19.394], [4.106, 8.194, 18.161], [3.802, 0.281, 13.95], [5.07, 4.561, 13.693], [6.154, 3.983, 17.338]]}, "structure_after_r2SCAN": {"cell_angstrom": [10.5, 10.5, 29.0], "elements": "O O O Si O Si O Si O O O Si Si O Si O Si O O Si O O O Si Si O O O Si Si O Si O Si O Si O Si O Si O O Si O Si O O O O Si O O O O O O O O O O Si O Si O Si O O O O O Si O O O O O Hf O Hf Hf Hf Hf O O O O Hf O O Hf O O Hf O O Hf O O Hf O O O Hf O O O O Hf O Hf Hf O O O Hf O Hf O Hf O Hf O O Hf O O O O O O O O O O Hf Hf O Hf O Hf O O Hf O O O O Ge O Ge Ge O O Pa O O Ge Ge Ge O O O O O Pa O O O O", "tags": "0001011001011100000101101101110001101010100110110100101011000011010100011111211122112121222222122211211121212212221112121112222121121121221221121111111111111111111111111", "positions_angstrom": [[5.747, 2.725, 7.498], [1.735, 3.892, 5.529], [0.318, 4.396, 7.676], [6.172, 3.154, 8.992], [6.294, 5.914, 7.358], [6.297, 3.999, 13.133], [2.381, 4.416, 9.456], [0.259, 4.372, 6.048], [9.318, 0.576, 5.267], [8.331, 2.433, 15.979], [5.131, 6.697, 5.262], [9.623, 9.8, 10.543], [0.892, 4.964, 9.09], [3.522, 2.355, 17.465], [8.843, 1.992, 5.928], [10.344, 5.91, 5.645], [7.461, 5.685, 8.46], [9.013, 8.357, 5.907], [1.593, 8.544, 7.631], [6.723, 9.104, 10.835], [6.5, 4.325, 5.307], [5.565, 8.934, 9.73], [9.652, 10.038, 12.132], [5.953, 2.95, 5.909], [1.462, 8.102, 9.175], [6.701, 7.759, 11.852], [3.918, 0.04, 8.494], [10.318, 4.536, 10.219], [10.162, 4.956, 11.785], [4.192, 8.946, 8.865], [9.634, 3.344, 5.438], [9.035, 6.769, 6.109], [1.346, 0.962, 8.3], [3.587, 4.406, 10.535], [4.789, 10.323, 16.654], [6.416, 5.857, 5.728], [0.358, 8.892, 10.038], [2.049, 9.017, 6.149], [6.511, 1.855, 9.894], [10.226, 0.905, 8.331], [7.268, 6.45, 9.833], [4.352, 7.884, 7.601], [3.193, 3.701, 6.257], [1.037, 6.564, 9.122], [7.566, 6.396, 11.404], [0.735, 9.336, 5.291], [2.949, 8.402, 9.766], [6.628, 5.235, 12.048], [9.304, 1.963, 7.497], [5.963, 1.418, 11.361], [8.743, 6.346, 7.682], [9.842, 10.011, 7.604], [1.1, 5.298, 12.419], [4.4, 3.028, 5.344], [8.204, 9.087, 10.188], [3.531, 5.275, 6.738], [4.934, 3.894, 9.761], [4.36, 1.265, 11.369], [7.236, 1.981, 5.592], [2.794, 10.474, 6.256], [9.833, 9.723, 6.004], [7.792, 6.409, 5.154], [2.983, 9.182, 13.688], [7.371, 4.141, 14.328], [3.943, 6.858, 6.364], [9.718, 0.769, 9.846], [7.516, 4.09, 8.777], [10.231, 1.402, 14.14], [2.828, 7.73, 5.551], [3.059, 2.506, 7.379], [2.815, 0.906, 7.609], [6.568, 10.454, 11.705], [1.75, 2.933, 19.929], [0.614, 2.983, 17.32], [9.663, 0.582, 17.943], [1.377, 9.348, 13.468], [-0.144, 5.539, 23.114], [1.541, 0.567, 18.987], [9.439, 3.227, 14.488], [3.337, 1.608, 19.426], [1.607, 8.203, 22.009], [6.855, 5.539, 23.114], [9.106, 6.265, 11.806], [-0.149, 5.19, 18.654], [6.856, 6.792, 21.53], [8.726, 7.952, 19.798], [8.605, 8.202, 22.012], [4.332, 10.443, 19.432], [6.854, 4.068, 21.726], [5.102, 2.952, 22.016], [-0.146, 9.318, 21.726], [8.604, 4.391, 23.541], [6.857, 0.287, 23.12], [6.853, 1.541, 21.538], [7.628, 10.223, 15.959], [-0.145, 0.286, 23.12], [5.11, 9.64, 23.541], [1.605, 4.389, 23.543], [6.668, 3.188, 18.911], [9.218, 5.062, 15.974], [6.858, 9.32, 21.722], [5.106, 7.562, 19.923], [6.97, 7.069, 19.284], [4.983, 2.853, 19.857], [5.1, 1.584, 23.492], [6.829, 1.47, 17.943], [1.604, 6.832, 23.481], [3.665, 1.087, 15.632], [5.105, 6.834, 23.484], [3.354, 5.539, 23.112], [0.605, 4.885, 16.698], [3.352, 4.066, 21.724], [8.603, 9.638, 23.544], [8.607, 1.582, 23.492], [2.487, 4.498, 13.653], [0.772, 4.138, 14.778], [4.852, 6.629, 12.871], [1.603, 1.579, 23.494], [3.344, 6.815, 19.426], [5.103, 4.394, 23.538], [8.298, 9.422, 17.535], [7.111, 5.214, 18.752], [3.208, 8.661, 15.203], [1.603, 2.949, 22.018], [-0.145, 6.791, 21.528], [3.356, 6.792, 21.528], [1.608, 9.637, 23.539], [5.542, 1.803, 15.25], [8.608, 6.832, 23.486], [1.612, 7.756, 19.87], [2.906, 4.716, 16.091], [-0.145, 1.539, 21.536], [5.149, 6.432, 16.72], [3.946, 5.794, 11.286], [8.603, 2.951, 22.017], [3.287, 6.96, 16.129], [3.352, 1.54, 21.536], [5.108, 8.203, 22.009], [3.23, 6.315, 14.16], [3.357, 0.286, 23.119], [3.36, 9.319, 21.725], [8.504, 2.954, 19.831], [-0.034, 7.113, 18.998], [-0.145, 4.066, 21.726], [2.968, 2.517, 14.136], [1.825, 0.285, 16.279], [6.524, 9.037, 18.456], [0.444, 0.29, 13.025], [-0.09, 8.758, 17.646], [4.838, 9.464, 18.117], [6.964, 1.387, 16.155], [3.928, 8.373, 12.674], [6.37, 6.7, 14.402], [7.054, 5.706, 16.012], [8.025, 7.361, 17.316], [3.57, 5.023, 18.696], [4.016, 4.065, 17.288], [3.115, 1.699, 12.514], [0.796, 10.324, 17.556], [1.528, 6.646, 17.245], [3.061, 3.464, 11.808], [1.552, 1.161, 11.958], [6.413, 2.553, 12.434], [9.407, 3.786, 12.59], [-0.103, 2.406, 19.097], [3.617, 8.178, 17.923], [3.566, 0.228, 13.725], [4.836, 4.512, 13.589], [5.752, 3.891, 17.104]]}, "run_times": ["melt and quench of 2 cells with the learned potential PET-MAD, 64 runs (169 atoms): 3,075 to 6,263 s each on 4 vCPUs (AMD EPYC, Intel Xeon).", "r²SCAN relaxation, 128 runs (169 atoms): 196 to 2,552 s each on 16 vCPUs (AMD EPYC, Intel Xeon).", "HSE06 single point, 4 runs (169 atoms): 433 to 587 s each on 16 vCPUs (AMD EPYC)."]}